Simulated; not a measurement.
{"formula": "LaY2Mg3", "space_group": "P4/mmm", "property": "Bader charges", "method": {"name": "r²SCAN, with Bader's analysis of the density", "program": "our DFT code", "known_error": "In our tests on over 100 crystals, our DFT code's and VASP's mean charges of an element differed by 0.01 e in the median, and by about 0.3 e at most, in perchlorates, where our DFT code's match a calculation with all the electrons."}, "notes": ["Sites are numbered by element in the order of the structure's list, and are given only where an element's atoms differ by 0.05 e or more.", "A Bader charge is not an oxidation state: in a salt it's usually smaller, and in an alloy it also counts how the atoms share the space.", "Our own script averages the atoms' charges, and gives any maximum of the density on a bond between two like atoms of a non-metal or metalloid to those atoms.", "Electrons between the atoms, as in an electride, count as an atom's unless the density has a maximum there."], "caution": "The crystal's structure or ground state is in some doubt; see the notes after the results.", "values": {"mean_charges_e": {"La": 0.64, "Y": 0.98, "Mg": -0.87}, "charges_of_unlike_sites_e": {"Mg1": -0.96, "Mg2": -0.82}, "mean_basin_volumes_Å3": {"La": 32.4, "Y": 24.2, "Mg": 31.0}}, "structure": {"cell": {"a": 3.822, "c": 11.899}, "sites": [["La", "1a", 0, 0, 0], ["Y", "2g", 0, 0, 0.3395], ["Mg", "1d", 0.5, 0.5, 0.5], ["Mg", "2h", 0.5, 0.5, 0.1813]], "relaxed_in": "r²SCAN", "starting_structure": "a calculated one from the Alexandria database"}, "ground_state": {"method": "r²SCAN", "program": "our DFT code", "energy_above_hull_meV_per_atom": 9, "magnetic_order": "ferrimagnetic", "kind_of_order_is_decided_in_this_method": false}, "notes_on_the_results": {"notes": ["The remaining notes are on the crystal's structure and ground state.", "The magnetic order is undecided, since the lowest states are too close to rank with confidence. DFT often gives a metal weak moments that the real one lacks, so this one's may not be real."]}, "run_times": {"this_property": ["Our DFT code, r²SCAN single point with Bader charges (6 atoms, 486 k-points, spin-polarised): 56 s on 4 vCPUs (AMD EPYC)."]}}